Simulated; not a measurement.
{"formula": "TiZnSb", "space_group": "P4/nmm", "property": "Mössbauer parameters", "of": {"nucleus": "121Sb"}, "method": {"name": "r²SCAN", "program": "dft", "known_error": "In our tests its isomer shifts missed 16 measured ones by 0.5 mm/s on average, and its quadrupole couplings missed 83 measured ones of various elements, three of them Sb's, by 10% in the median."}, "notes": ["The parameters are for atoms at rest. Velocities are for the γ ray of 37.13 keV. The coupling is eQVzz, for the ground level's tabulated quadrupole moment Q of −543 mb (Stone, IAEA, INDC(NDS)-0833, 2021).", "The hyperfine field rests on the calculated magnetic order, leaves out its orbital and dipolar parts, and isn't given as a value. At Sb in Pd₂MnSb it was 15% too large (Phys. Rev. C 13, OSTI 7362589).", "The isomer shift is against InSb, from the density at the nucleus by a straight line that is fitted to the measured shifts of 16 sites. In our tests that line put InSb itself at +0.47 mm/s, and not at zero. How well it ranks similar crystals hasn't been tested.", "Spin–orbit coupling is left out, which can move the gradients at and beside Sb. In our tests it moved some heavy elements' by next to nothing, and Bi's in Bi₂Se₃ by over half.", "The gradients are those of the magnetic state, whose order, uneven filling of the orbitals or slight distortion can give a site a gradient or an asymmetry that the structure's symmetry forbids."], "caution": "The crystal's structure or ground state is in some doubt; see the notes after the results.", "structure": {"origin_choice": 2, "cell": {"a": 4.165, "c": 6.6}, "sites": [["Ti", "2a", 0.75, 0.25, 0], ["Zn", "2c", 0.25, 0.25, 0.2889], ["Sb", "2c", 0.25, 0.25, 0.7012]], "relaxed_in": "r²SCAN", "starting_structure": "a guess, made by putting other elements into another crystal's structure, and relaxing or resizing it with learned potentials"}, "values": {"sites": {"Sb": {"isomer_shift_mm_per_s": 0.8, "quadrupole_coupling_mm_per_s": 4.77, "Vzz_1e21_V_per_m2": -10.9, "asymmetry": 0, "Vzz_axis": "along c (towards a neighbouring Zn)", "contact_hyperfine_field_T": null}}}, "ground_state": {"method": "r²SCAN", "program": "dft", "energy_above_hull_meV_per_atom": 0, "magnetic_order": "ferromagnetic", "kind_of_order_is_decided_in_this_method": false}, "notes_on_the_results": {"notes": ["At Sb the calculation gives a contact hyperfine field of −3.0 T, counted as positive along the crystal's net spin moment.", "By Löwdin's projections, Sb's valence shell holds 1.72 s and 4.09 p electrons, of which the p orbital along the axis of Vzz holds 1.42 electrons, and the two across it 1.34 each on average. These counts move charge from anions to cations, so they compare only between sites with like neighbours, and to about 0.03 electron. In our tests an imbalance of under 0.2 electron followed the gradient poorly. In a few test crystals an s electron was worth about −19 mm/s of shift, and a p electron +1.", "The remaining notes are on the crystal's structure and ground state.", "The magnetic order is undecided, since the lowest states are too close to rank with confidence. DFT often gives a metal weak moments that the real one lacks, so this one's may not be real."]}, "run_times": {"this_property": ["r²SCAN single point with electric field gradients, 2 runs (6 atoms, spin-polarised): 20 s (1,620 k-points) and 30 s (3,528 k-points) on 16 vCPUs (AMD EPYC).", "r²SCAN single point (6 atoms, 720 k-points, spin-polarised): 49 s on 4 vCPUs (AMD EPYC).", "Together these used 17 vCPU-minutes."]}}